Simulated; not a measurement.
{"formula": "Ag2MoO5", "space_group": "C2/c", "property": "altermagnetism and spin splitting", "method": {"name": "r²SCAN", "program": "dft", "known_error": "Its classing of a given order agreed with a second analysis for all 137 antiferromagnets in our tests, and r²SCAN overstated the largest splitting by 40% in the one metal that we set against photoemission (Yang et al., arXiv:2405.12575)."}, "notes": ["These values belong to the calculated collinear order, which may well not be the real one, and another order would have others.", "The remaining notes are on the crystal's structure and ground state.", "Where the moments lie on non-metals, the gap in r²SCAN can be far narrower than a hybrid functional's.", "r²SCAN can choose the wrong magnetic order, or give one to a crystal that really has none."], "caution": "The crystal's structure or ground state is in some doubt; see the notes after the results.", "values": {"is_altermagnet": true, "largest_spin_moment_within_a_sphere_μB": 0.33, "wave_type": "d", "mean_splitting_in_the_top_1_eV_of_filled_states_eV": 0.053, "mean_splitting_in_the_bottom_1_eV_of_empty_states_eV": 0.039, "largest_splitting_in_those_filled_states_eV": 0.297, "is_clearly_below_other_sorts_of_order": null, "best_other_order_less_best_altermagnet_meV_per_magnetic_atom": 2.3}, "structure": {"cell": {"a": 14.33, "b": 7.657, "c": 10.264, "beta": 119.39}, "sites": [["Ag", "8f", 0.0379, 0.2105, 0.4875], ["Ag", "8f", 0.1309, 0.0749, 0.8263], ["Mo", "8f", 0.1708, 0.4498, 0.3023], ["O", "8f", 0.0096, 0.0512, 0.8808], ["O", "8f", 0.0712, 0.5677, 0.1496], ["O", "8f", 0.1141, 0.2723, 0.3498], ["O", "8f", 0.2308, 0.1372, 0.7377], ["O", "8f", 0.236, 0.4135, 0.9595]], "relaxed_in": "r²SCAN", "starting_structure": "a calculated one from the Alexandria database"}, "ground_state": {"method": "r²SCAN", "program": "dft", "energy_above_hull_meV_per_atom": 75, "magnetic_order": "antiferromagnetic"}, "notes_on_the_results": {"notes": ["In the calculated order, spins are parallel out to 3.45 Å, and opposed in all of the Ag1–Ag1 pairs at 4.44 Å and in none at 4.60 Å. An element's sites are numbered as they come in the structure. The real crystal's pattern can be another.", "It is an altermagnet, of d-wave type. No translation or inversion takes one spin's atoms to the other's, but a twofold rotation does. So the two spins' bands are split, with a sign that changes across two surfaces through Γ. Of the orders that were searched, the best that isn't an altermagnet lies 12 meV per magnetic atom higher. That compares the best order of each sort on the structure and k-points of the search's rougher runs, and so leaves out what each gains by relaxing. An order that alternates from cell to cell is no altermagnet. For each of the 5 distinct ways to double the cell, the one that is most like this order was also run, with no atom moved from this order's own relaxed structure. The lowest of those, which alternates across the (110) planes, lies 2.3 meV per magnetic atom higher. The energy that is given for the best other order counts the lowest of the doubled cells too.", "The splittings leave out spin–orbit coupling, and are between each band and the same band of the other spin at its k-point. A mean splitting is over a mesh of 251 k-points that is skewed to keep off the planes where symmetry allows no splitting. The largest splitting found in the top 1 eV of the filled states is 0.30 eV, between −0.76 and −0.47 eV from the valence top, at the zone-boundary point k = (0.5, 0.5, 0). Bands are paired in order of energy, which understates a splitting where they cross. Here k is in the reciprocal axes of the conventional cell.", "The remaining notes are on the crystal's structure and ground state.", "The crystal's relaxation moved far from the starting structure."]}, "run_times": {"this_property": ["r²SCAN single point with band energies (32 atoms, 100 k-points, bands at 125 k-points, spin-polarised): 2.9 min on 16 vCPUs (Intel Xeon).", "r²SCAN single point, 6 runs (spin-polarised): from 80 s to 4.0 min (both of those: 64 atoms, 24 k-points) on 16 vCPUs (Intel Xeon), summing to 13 min.", "Together these used 4.4 vCPU-hours."]}}